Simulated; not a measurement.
{"formula": "BaZrO3", "space_group": "I4/mcm", "property": "core-level shift in X-ray photoemission", "of": {"line": "Zr 3d", "reference": "zirconium, in space group 194"}, "method": {"name": "r²SCAN without spin–orbit coupling, with a core electron taken out of one atom in a supercell of 40 atoms, and the valence electrons relaxed (ΔSCF). Our own script subtracts the reference crystal's result", "program": "VASP 6.6.1, with our DFT code and pydefect 0.10.1 for a charged supercell's images", "known_error": "In our tests on 16 lines of oxides with a gap, 11 shifts were 0.4 to 1.5 eV above the measured ones, by 1.1 on average, and the others, which were Ti's and those of the narrow-gap Bi₂O₂Se, were up to 0.8 below them."}, "notes": ["The hole leaves the supercell charged. The screening part includes a correction of +0.54 eV for its periodic images, with the electrons' permittivity of 4.5 that our DFT code gives in r²SCAN.", "Counted from the valence band's top, as the known error's measurements of such crystals are too, a shift tells as much of that top as of the atom's charge. Counted from the Fermi level, as most spectra are, the line would lie higher by up to that top's real distance from the conduction band. The top is r²SCAN's, whose error differs between kinds of state, so a small shift between two crystals with unlike tops may be the functional's.", "A positive shift is a higher binding energy than the reference's. The initial-state part is from the level's depth in the ground state, and the screening part is positive where the hole is screened less well than in the reference. Satellites, vibrations and surfaces are left out.", "The level's depth is from the crystal's own cell, and the screening part from two runs of the supercell with the same settings, with the hole and without. There the hole's atom is a species of its own, and the others may have softer PAW files.", "The reference was calculated at its measured structure.", "The remaining notes are on the crystal's structure and ground state.", "The gap in r²SCAN is typically 20 to 30% too narrow, by our tests."], "values": {"binding_energy_from_the_valence_band_top_eV": 179.17, "binding_energy_shift_eV": 0.37, "initial_state_part_eV": -1.86, "screening_part_eV": 2.24, "counted_from": "the valence band's top", "reference_counted_from": "the Fermi level"}, "structure": {"cell": {"a": 5.945, "c": 8.412}, "sites": [["Ba", "4b", 0, 0.5, 0.25], ["Zr", "4c", 0, 0, 0], ["O", "4a", 0, 0, 0.25], ["O", "8h", 0.2428, 0.7428, 0]], "relaxed_in": "r²SCAN", "starting_structure": "a calculated one from the Materials Project"}, "ground_state": {"method": "r²SCAN", "program": "our DFT code", "energy_above_hull_meV_per_atom": 0, "magnetic_order": "none"}, "run_times": {"this_property": ["Our DFT code, r²SCAN DFPT permittivity and Born charges with their ground state (10 atoms, 75 k-points, 144-point k-mesh for the field's response in a reduced basis): 3.9 min on 4 vCPUs (Intel Xeon).", "pydefect, image-charge correction: 2 s on 4 vCPUs (AMD EPYC).", "Its runs, timed or not, include those on its reference."]}}